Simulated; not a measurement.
{"formula": "WO2", "space_group": "P2_1/c", "property": "surface energy and band edges", "of": {"face": "(0 1 0)", "termination": "O, with O at 0.09 Å and W at 1.02 Å beneath it as cut"}, "method": {"name": "r²SCAN+U (U = 3 eV on W) on a slab", "program": "dft", "known_error": "Magnets with a gap are untested, and on ten faces of other crystals ionisation energies were on average 0.8 eV too low in r²SCAN and 0.4 eV off in HSE06, and up to 1.7 and 1.1 too low. No slab in those tests had a U."}, "notes": ["The slab was started in the crystal's magnetic order, and no other was tried at the face.", "The moments are sizes, for each element's outermost atoms, however deep those lie. Each is within a sphere whose radius is about 0.4 of its atom's shortest bond, so a change in that bond at the face changes the value by that alone.", "The cut breaks 14.3 W–O (1.99 to 2.00 Å) bonds per nm², for the two new faces together.", "The slab is bare and stoichiometric. A learned potential (PET-OMat) chose its cut and starting positions, from which r²SCAN+U relaxed it, with its middle held. A reconstruction may have been missed.", "The values leave out spin–orbit coupling.", "The remaining notes are on the crystal's structure and ground state.", "A real form can lie above another if it is made at high pressure or temperature. DFT can also misrank two forms, as r²SCAN puts rutile above anatase, and hcp Co above bcc.", "The gap in r²SCAN+U may be too narrow, but a U on Mo or W can also open a gap in a crystal that is really a metal.", "The magnetic orders were compared without spin–orbit coupling, which is strong on W, and can change which is lowest.", "r²SCAN+U can choose the wrong magnetic order, or give one to a crystal that really has none.", "A U can give moments to a compound with one d electron that really has none, as it does the metal SrVO₃, and VO₂, whose ions really pair."], "caution": "Some of these results are doubtful; see the notes after them.", "values": {"surface_energy_J_per_m2": 1.74, "ionisation_energy_eV": 5.55, "electron_affinity_eV": 4.75, "gap_at_face_eV": 0.8, "tensile_surface_stress_averaged_over_directions_N_per_m": 0.7, "outer_atoms_move_out_from_slab_middle_A": {"O": 0.26}, "moment_within_spheres_of_topmost_atoms_μB": {"W": 0.62}, "their_moment_within_spheres_in_the_crystal_μB": {"W": 0.7}}, "structure": {"cell": {"a": 5.747, "b": 4.896, "c": 5.686, "beta": 121.09}, "sites": [["W", "4e", 0.2359, 0.0082, 0.0148], ["O", "4e", 0.1076, 0.7168, 0.7311], ["O", "4e", 0.3938, 0.1987, 0.8015]], "relaxed_in": "r²SCAN+U (U = 3 eV on W)", "starting_structure": "a calculated one from the Open Quantum Materials Database", "slab": {"atoms": 120, "thickness_A": 24.5, "surface_cell": {"a": 5.69, "b": 9.85, "gamma": 88.6}}}, "ground_state": {"method": "r²SCAN+U", "program": "dft", "energy_above_hull_meV_per_atom": 10, "magnetic_order": "antiferromagnetic", "kind_of_order_is_decided_in_this_method": false}, "notes_on_the_results": {"notes": ["Relaxing moves O atoms by up to 1.5 Å, so the values are of a face that has rearranged, and may no longer end as it was cut.", "A calculation of the band edges in HSE06 failed.", "In the slab's middle, the orbitals that have a U started from the crystal's own filling. Near its faces they went on from a thinner slab's, which had started from that too. The free atoms were slightly shaken. Some or all of the outer W ions ended in another filling than the crystal's. The outer ions' other fillings weren't searched, and one may lie lower.", "The remaining notes are on the crystal's structure and ground state.", "The crystal lies 10 meV per atom above another structure of this formula, one from the Materials Project in space group P4_2/mnm.", "One compound that might be among its lowest competing phases, W₈O₂₁ (from the Materials Project, space group Pbam, with 116 atoms in its primitive cell), went uncalculated, so the energy above the hull may be too low.", "The lowest calculated mixture of competing phases rests on the fitted energy of W, with which that metal's compounds are usually off by 0.1 eV for each of its atoms, and seldom by over 0.3. Alloys and other metal-rich compounds of W are left out in r²SCAN+U, and one of them might lower the mixture.", "The magnetic order is undecided, since a last start reached a state below the one that is given, and no other orders were tried there.", "Relaxed from the opposed order's symmetrised structure, with the net moment held at 8 μB in the primitive cell, the crystal reaches a state with parallel spins that lies 29 meV per W below the state that is given.", "A U works against bonds between atoms of Mo or W, and favours moments in their place: in our tests with r²SCAN, it removed the pairs of MoO₂'s measured structure, and took the real La₂Mo₂O₇ from 9 to 67 meV per atom above the hull. This crystal has such bonds, so its energy above the hull is probably too high. Here such atoms have moments and lie near enough to bond, so those moments, the structure and any gap may be false."]}, "run_times": {"this_property": ["The learned potential PET-OMat, first guess at the structure, which DFT may not use (24 atoms): 9 s on 4 vCPUs (Intel Xeon).", "The learned potential PET-OMat, screening and relaxations of candidate slabs, 4 runs: from 80 s (at most 96 atoms, 1 face) to 5.7 min (at most 200 atoms, 3 faces) on 16 vCPUs, summing to 14 min.", "r²SCAN+U relaxation in a fixed cell, 9 runs (spin-polarised): from 1.8 min (24 atoms, 120 k-points, 6 steps) to 30 min (144 atoms, 9 k-points, cell with vacuum, 9 steps) on 16 vCPUs (Intel Xeon), summing to 98 min.", "r²SCAN+U single point, 12 runs (spin-polarised): from 15 s (24 atoms, 120 k-points) to 11 min (144 atoms, 12 k-points, cell with vacuum) on 16 vCPUs, summing to 35 min.", "r²SCAN+U single point with band energies, 4 runs (spin-polarised): from 7 s (24 atoms, 80 k-points, bands at 1 k-point) to 18 min (144 atoms, 12 k-points, bands at 17 k-points, cell with vacuum) on 16 vCPUs, summing to 36 min.", "r²SCAN+U single point with band energies (24 atoms, 32 k-points, bands at 1 k-point, spin-polarised): 26 s on 4 vCPUs (Intel Xeon).", "HSE06 single point with band energies, 2 runs (24 atoms, 32 k-points, bands at 4 k-points, spin-polarised): 2.0 to 2.1 min each on 16 vCPUs (Intel Xeon).", "PBEsol+U single point, 2 runs (24 atoms, 12 k-points, spin-polarised): 8 to 9 s each on 4 vCPUs (AMD EPYC).", "PBEsol+U search for the lowest filling of the orbitals (24 atoms, 12 k-points, spin-polarised, light settings): 60 s on 4 vCPUs (AMD EPYC).", "HSE06 single point, with its SCF unconverged, 4 runs (6 k-points, spin-polarised, cell with vacuum): from 19 min (72 atoms) to 3.2 h (96 atoms) on 32 vCPUs (Intel Xeon), summing to 5.7 h.", "HSE06 single point (48 atoms, 12 k-points, spin-polarised, cell with vacuum): 6.2 h on 16 vCPUs (Intel Xeon).", "Together these used 332 vCPU-hours.", "These runs were for 3 cuts of its faces together."]}}